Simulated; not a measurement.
{"material": "Pmn2₁ WTe₂(001) on Pmmn Ag₃Sn(100)", "family": "joints between two conductors", "design": {"substrate": "Ag3Sn", "film": "WTe2", "fit": 1}, "method": "One abrupt interface between two stoichiometric slabs in vacuum, at 0 K, with the film strained to the substrate. Indices are on the axes of each space group's standard setting. Each crystal was relaxed beforehand in r²SCAN+rVV10 in VASP. The learned potential PET-MAD ranked its faces and endings, and with D3 chose the arrangement, and but for magnetic metals and some other magnets set the film's thinning and inner displacements and each slab's far face, which DFT holds as they are. r²SCAN+rVV10 in our DFT code (PAW, 480 eV, dipole correction) relaxed up to 6 Å on each side of the interface, and the same atoms of each slab alone, for up to three pairs of endings. The values are those of the pair with the highest work of separation less the cost of its two cuts, which is the potential's less what the bare slabs gain in DFT.", "check_against_measurements": {"summary": "The works were compared with published values for 30 pairs. The 6 pairs of solid elements, whose values rest on estimated surface energies, were 0.27 J/m² off (root mean square), but the 24 of a metal on a carbide, nitride or boride, mostly measured as liquid drops and then raised by 28% (the median by which the solid metals' calculated surface energies exceed their liquids' measured surface tensions), were 1.3 J/m² too high on average, and their differences hardly beat predicting none (1.15 against 1.26 J/m²). The work functions of 41 faces, nearly all of elements, were 0.31 eV off, and 0.11 eV too low on average. Works between other compounds, and the distance, are unchecked. About a fifth of the library was added after this comparison: most of its magnets, ordered alloys and semimetals, every crystal of over 24 atoms, and those with Pr, Nd or a noble gas.", "properties": {"work of separation": {"bar": "missed, with an error in a change of 1.18 J/m², against a bar of 0.45 and 1.44 for predicting no change", "least_change_taken_as_resolved": "1.45 J/m²"}, "contact potential": {"bar": "missed, with an error in a change of 0.41 eV, against a bar of 0.30 and 0.82 for predicting no change", "least_change_taken_as_resolved": "0.45 eV"}}}, "warnings": ["Nothing tests how far the two crystals would react in time, or whether this interface could be grown. Other faces, endings or oxygen contents can give very different values."], "caution": "Some of these results are doubtful; see the notes after them.", "substrate": {"formula": "Ag3Sn", "space_group": "Pmmn", "lattice_lengths_A": [4.764, 6.022, 5.165], "face": "(100)", "cells_in_the_ending": 1, "outer_planes_before_relaxing": "Ag₃Sn, Ag₃Sn at 2.4 Å", "on_the_relaxed_bare_face": "each element's outermost atom lies at a depth of 0.0 Å for Sn and 0.1 Å for Ag", "bare_work_function_eV": 4.54}, "film": {"formula": "WTe2", "space_group": "Pmn2_1", "lattice_lengths_A": [3.497, 6.279, 14.387], "face": "(001)", "cells_in_the_ending": 1, "outer_planes_before_relaxing": "Te, Te at 0.6 Å, W₂ at 2.1 Å", "on_the_relaxed_bare_face": "each element's outermost atom lies at a depth of 0.0 Å for Te and 2.0 Å for W", "note": "The lattice lengths are the unstrained crystal's, and the bare levels the strained film's.", "bare_work_function_eV": 4.52}, "fit": "3 cells of WTe₂(001) on 2 of Ag₃Sn(100), with [010] along [010], in 62.2 Å² and 76 atoms; the film is strained by −1.5% and −4.1% in the plane and +3.6% along its normal", "values": {"work_of_separation_J_per_m2": 0.56, "shortest_distance_across_A": 2.86, "contact_potential_eV": -0.02}, "standard_errors": {}, "definitions": {"work_of_separation_J_per_m2": "The energy to part the interface into two relaxed slabs, with the film still strained.", "shortest_distance_across_A": "The shortest distance between an atom of the substrate and one of the film.", "contact_potential_eV": "The film's work function less the substrate's, on the bare faces that join."}, "search": ["the learned potential PET-MAD, with D3's dispersion, relaxed 32 placings, and has a work of separation of 0.75 J/m² for this one", "Ag₃Sn ends, before relaxing and in one cell of its face, in Ag₃Sn, Ag₃Sn at 2.4 Å", "WTe₂ ends, before relaxing and in one cell of its face, in Te, Te at 0.6 Å, W₂ at 2.1 Å"], "other_endings": [], "bonding": "shortest distance across 2.86 Å (Te–Ag, the film's atom first); contacts within 1.17 times their covalent radii and 0.7 Å of both atoms' shortest: Te–Ag 8.0 per nm² at 2.86–3.31 Å, Te–Sn 1.6 per nm² at 3.17 Å", "structure": {"cell_A": [[0.0, 6.022, 0.0], [-10.33, 0.0, 0.0], [0.0, 0.0, 38.4]], "symbols": "Ag Ag Ag Sn Ag Ag Ag Sn Ag Ag Ag Sn Ag Ag Ag Sn Ag Ag Ag Sn Ag Ag Ag Sn Ag Ag Ag Sn Ag Ag Ag Sn Ag Ag Ag Sn Ag Ag Ag Sn Te Te W W Te Te Te Te W W Te Te Te Te W W Te Te Te Te W W Te Te Te Te W W Te Te Te Te W W Te Te", "substrate_atoms": 40, "positions_from_the_learned_potential_A": [[-4.26, 3.01, 7.41], [-1.72, 4.54, 7.42], [-1.72, 1.49, 7.42], [-4.27, 0.0, 7.17], [-0.85, 0.0, 9.77], [-3.46, 4.56, 9.76], [-3.45, 1.46, 9.76], [-0.89, 3.01, 9.78], [-4.27, 3.01, 12.17], [-1.74, 4.52, 12.17], [-1.74, 1.51, 12.17], [-4.3, 0.0, 12.17], [-0.88, 0.0, 14.53], [-3.47, 4.55, 14.55], [-3.45, 1.47, 14.55], [-0.92, 3.01, 14.59], [-4.26, 2.99, 16.86], [-1.77, 4.57, 16.92], [-1.74, 1.44, 16.98], [-4.34, 0.02, 17.17], [-9.43, 3.01, 7.41], [-6.88, 4.54, 7.42], [-6.88, 1.49, 7.42], [-9.43, 0.0, 7.17], [-6.02, 0.0, 9.77], [-8.62, 4.56, 9.76], [-8.62, 1.46, 9.76], [-6.06, 3.01, 9.78], [-9.44, 3.01, 12.17], [-6.91, 4.52, 12.17], [-6.91, 1.51, 12.17], [-9.46, 0.0, 12.17], [-6.04, 0.01, 14.55], [-8.62, 4.53, 14.54], [-8.61, 1.47, 14.54], [-6.05, 3.01, 14.54], [-9.46, 2.98, 16.84], [-6.88, 4.55, 16.9], [-6.89, 1.51, 16.94], [-9.43, 6.0, 17.03], [-2.87, 0.69, 31.23], [-1.15, 3.68, 30.66], [-1.15, 1.3, 29.22], [-2.88, 5.16, 29.01], [-2.88, 2.77, 27.58], [-1.15, 5.76, 27.0], [-1.15, 2.18, 23.87], [-2.88, 5.18, 23.27], [-2.79, 1.55, 21.83], [-1.13, 3.74, 21.65], [-1.14, 0.08, 20.21], [-2.86, 3.12, 19.64], [-6.31, 0.69, 31.23], [-4.6, 3.68, 30.66], [-4.59, 1.3, 29.22], [-6.32, 5.16, 29.01], [-6.32, 2.77, 27.58], [-4.6, 5.76, 27.0], [-4.61, 2.13, 23.78], [-6.34, 5.19, 23.26], [-6.41, 1.55, 21.82], [-4.62, 3.72, 21.61], [-4.6, 0.1, 20.3], [-6.35, 3.14, 19.6], [-9.76, 0.69, 31.23], [-8.04, 3.68, 30.66], [-8.04, 1.3, 29.22], [-9.76, 5.16, 29.01], [-9.77, 2.77, 27.58], [-8.04, 5.76, 27.0], [-8.06, 2.17, 23.86], [-9.77, 5.18, 23.32], [-9.77, 1.53, 21.86], [-8.06, 3.74, 21.64], [-8.08, 0.08, 20.21], [-9.77, 3.1, 19.68]], "relaxed_positions_A": [[-4.26, 3.01, 7.41], [-1.72, 4.54, 7.42], [-1.72, 1.49, 7.42], [-4.27, 0.0, 7.17], [-0.85, 0.0, 9.77], [-3.46, 4.56, 9.76], [-3.45, 1.46, 9.76], [-0.89, 3.01, 9.78], [-4.27, 3.01, 12.17], [-1.74, 4.52, 12.17], [-1.74, 1.51, 12.17], [-4.3, 0.0, 12.17], [-0.89, 0.0, 14.55], [-3.46, 4.53, 14.56], [-3.45, 1.47, 14.57], [-0.92, 3.01, 14.62], [-4.26, 2.99, 16.89], [-1.77, 4.59, 16.94], [-1.73, 1.46, 16.99], [-4.33, 0.02, 17.19], [-9.43, 3.01, 7.41], [-6.88, 4.54, 7.42], [-6.88, 1.49, 7.42], [-9.43, 0.0, 7.17], [-6.02, 0.0, 9.77], [-8.62, 4.56, 9.76], [-8.62, 1.46, 9.76], [-6.06, 3.01, 9.78], [-9.44, 3.01, 12.17], [-6.91, 4.52, 12.17], [-6.91, 1.51, 12.17], [-9.46, 0.0, 12.17], [-6.05, 0.0, 14.57], [-8.62, 4.52, 14.58], [-8.61, 1.48, 14.57], [-6.06, 3.02, 14.55], [-9.41, 2.98, 16.91], [-6.86, 4.56, 16.95], [-6.88, 1.5, 16.96], [-9.43, 6.0, 17.04], [-2.88, 0.17, 31.3], [-1.17, 3.15, 30.72], [-1.16, 0.77, 29.29], [-2.89, 4.63, 29.08], [-2.89, 2.24, 27.65], [-1.17, 5.23, 27.07], [-1.18, 2.15, 23.94], [-2.91, 5.19, 23.32], [-2.88, 1.56, 21.92], [-1.18, 3.71, 21.72], [-1.16, 0.06, 20.33], [-2.88, 3.11, 19.68], [-6.33, 0.17, 31.3], [-4.61, 3.15, 30.72], [-4.61, 0.77, 29.29], [-6.33, 4.63, 29.08], [-6.34, 2.24, 27.65], [-4.61, 5.23, 27.07], [-4.62, 2.15, 23.91], [-6.33, 5.19, 23.32], [-6.36, 1.56, 21.91], [-4.62, 3.69, 21.68], [-4.61, 0.06, 20.35], [-6.36, 3.12, 19.68], [-9.77, 0.17, 31.3], [-8.05, 3.15, 30.72], [-8.05, 0.77, 29.29], [-9.78, 4.63, 29.08], [-9.78, 2.24, 27.65], [-8.06, 5.23, 27.07], [-8.05, 2.14, 23.95], [-9.78, 5.18, 23.35], [-9.78, 1.55, 21.94], [-8.05, 3.7, 21.72], [-8.08, 0.06, 20.33], [-9.78, 3.11, 19.75]], "largest_force_eV_per_A": 0.048}, "notes_on_the_results": {"warnings": ["WTe₂ has few states at its Fermi level, which its faces, strain or doping can therefore move, and it's calculated without spin–orbit coupling."]}, "run_times": ["structure search with the learned potential PET-MAD and D3 (76 atoms): 148 s on 16 vCPUs (AMD EPYC).", "r²SCAN+rVV10 relaxation of a slab in our DFT code, 3 runs (36 to 76 atoms): 31 to 624 s each on 16 vCPUs (AMD EPYC).", "r²SCAN+rVV10 single point of a slab in our DFT code (76 atoms): 228 s on 60 vCPUs (AMD EPYC).", "r²SCAN+rVV10 single point of a slab in our DFT code, 2 runs (36 to 40 atoms): 80 to 124 s each on 16 vCPUs (AMD EPYC)."]}